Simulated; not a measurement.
{"formula": "ZnNiAl4O8", "space_group": "R3m", "property": "Bader charges", "method": {"name": "r²SCAN+U (U = 2.4 eV on Ni), with Bader's analysis of the density", "program": "our DFT code", "known_error": "In our tests on over 100 crystals, our DFT code's and VASP's mean charges of an element differed by 0.01 e in the median, and by about 0.3 e at most, in perchlorates, where our DFT code's match a calculation with all the electrons."}, "notes": ["A Bader charge is not an oxidation state: in a salt it's usually smaller, and in an alloy it also counts how the atoms share the space.", "Our own script averages the atoms' charges, and gives any maximum of the density on a bond between two like atoms of a non-metal or metalloid to those atoms.", "The remaining notes are on the crystal's structure and ground state.", "In our tests on oxides of divalent Mn or Ni, the gap in r²SCAN with a U was mostly too narrow, by up to 1.8 eV.", "r²SCAN+U can choose the wrong magnetic order, or give one to a crystal that really has none."], "values": {"mean_charges_e": {"Zn": 1.33, "Ni": 1.33, "Al": 2.58, "O": -1.63}, "mean_basin_volumes_Å3": {"Zn": 10.2, "Ni": 10.5, "Al": 3.2, "O": 12.4}}, "structure": {"cell": {"a": 5.697, "c": 14.111}, "sites": [["Zn", "3a", 0, 0, 0], ["Ni", "3a", 0, 0, 0.2532], ["Al", "3a", 0, 0, 0.625], ["Al", "9b", 0.1669, 0.8331, 0.4589], ["O", "3a", 0, 0, 0.3919], ["O", "3a", 0, 0, 0.861], ["O", "9b", 0.1477, 0.8523, 0.713], ["O", "9b", 0.1845, 0.8155, 0.2033]], "relaxed_in": "r²SCAN+U (U = 2.4 eV on Ni)", "starting_structure": "a calculated one, made by putting other elements into a structure from the Materials Project or the Crystallography Open Database and relaxing it with the learned potential PET-OMat"}, "ground_state": {"method": "r²SCAN+U", "program": "our DFT code", "energy_above_hull_meV_per_atom": 31, "magnetic_order": "antiferromagnetic"}, "notes_on_the_results": {"notes": ["The remaining notes are on the crystal's structure and ground state.", "The crystal's structure is within 0.1 Å of space group F-43m.", "The crystal's relaxation began in space group F-43m with 14 atoms in the primitive cell, and didn't keep that symmetry."]}, "run_times": {"this_property": ["Our DFT code, r²SCAN+U single point with Bader charges (28 atoms, 200 k-points, spin-polarised): 98 s on 16 vCPUs (AMD EPYC)."]}}